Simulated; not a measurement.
{"formula": "CsKCl6", "space_group": "P2/m", "property": "effective masses", "method": {"name": "r²SCAN+rVV10 without spin–orbit coupling or phonons, as the bare bands' conductivity masses, averaged over each edge's carriers at 300 K", "program": "The DFT code and BoltzTraP2 26.3.1", "known_error": "We have no test on bands as narrow as its holes', whose masses depend strongly on the functional, and whose real carriers often hop as small polarons, while in our tests the electrons' masses of 12 semiconductors were 8% off HSE06's."}, "notes": ["A carrier's mass is the harmonic mean over directions.", "The distance to the next band is the least at one k-point, among the states within 0.1 eV of the edge.", "Coordinates of k are in the reciprocal axes of the conventional cell.", "The remaining notes are on the crystal's structure and ground state.", "DFT overbinds the Cl₃⁻ ion. In our test of the free ion, Cl⁻ and Cl₂ bind by 1.07 eV in CCSD(T), but by 1.50 in r²SCAN and 1.29 in HSE06. So a crystal that holds it can seem more stable than it is, by about that difference for each ion. In our tests on three salts of Br₃⁻ and I₃⁻, which are measured from the solid halogens, r²SCAN and HSE06 differed by under 0.1 eV, against 0.6 to 0.7 for those of F₃⁻.", "The gap of a halide in r²SCAN+rVV10 is typically 25 to 35% too narrow, by our tests."], "structure": {"cell": {"a": 5.051, "b": 5.907, "c": 7.843, "beta": 103.8}, "sites": [["Cs", "1a", 0, 0, 0], ["K", "1h", 0.5, 0.5, 0.5], ["Cl", "1c", 0, 0, 0.5], ["Cl", "1e", 0.5, 0.5, 0], ["Cl", "2m", 0.4175, 0, 0.6949], ["Cl", "2n", 0.1028, 0.5, 0.7816]], "relaxed_in": "r²SCAN+rVV10", "starting_structure": "a calculated one from the Open Quantum Materials Database"}, "values": {"electron_mass_mₑ": 2.2, "electron_masses_by_direction_mₑ": {"at 13° from [101]": 0.82, "along b": 13, "at 12° from [10−1]": 15}, "electron_density_of_states_mass_mₑ": 5.6, "effective_density_of_conduction_states_at_300_K_per_cm3": 3.3e+20, "conduction_bottom_at": "near k = (0.12, 0, 0.33)", "distance_to_the_next_conduction_band_eV": 0.2, "hole_mass_mₑ": 7.3, "hole_masses_by_direction_mₑ": {"at 20° from [101]": 4.9, "at 5° from [10−1]": 7.9, "along b": 13}, "hole_density_of_states_mass_mₑ": 6.7, "effective_density_of_valence_states_at_300_K_per_cm3": 4.3e+20, "valence_top_at": "zone-boundary point k = (0.5, 0.5, 0)", "distance_to_the_next_valence_band_eV": 0.01}, "ground_state": {"method": "r²SCAN+rVV10", "program": "dft", "energy_above_hull_meV_per_atom": 25, "magnetic_order": "none"}, "notes_on_the_results": {"notes": ["The remaining notes are on the crystal's structure and ground state.", "The crystal's relaxation began in space group P-1 with 8 atoms in the primitive cell, and ended within 0.03 Å of the higher symmetry of space group P2/m."]}, "run_times": {"this_property": ["r²SCAN+rVV10 single point with band energies, 5 runs (8 atoms, 40 k-points): from 7 s (bands at 122 k-points) to 12 s (bands at 296 k-points) on 16 vCPUs (Intel Xeon), summing to 46 s.", "r²SCAN+rVV10 single point with band energies (8 atoms, 40 k-points, bands at 1 k-point): 13 s on 4 vCPUs (Intel Xeon).", "BoltzTraP2, band interpolation and Boltzmann transport (8 atoms, 7 bands, 650 irreducible k-points): 12 s on 4 vCPUs (AMD EPYC).", "Together these used 14 vCPU-minutes."]}}